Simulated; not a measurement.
{"formula": "BaV8O21", "space_group": "P-1", "property": "band gap", "method": {"name": "HSE06, without phonons or spin–orbit coupling, but for the values that name the coupling", "program": "dft", "known_error": "In our tests on 25 oxides of early transition metals to which it gave 2 to 4 eV, HSE06 missed the measured gap, mostly an edge of absorption, by 0.4 eV on average, and was usually too wide."}, "notes": ["Whether the gap is direct is left open, since the calculated cell is nearly 2 copies of a smaller one, whose bands it folds together."], "values": {"band_gap_eV": 2.41, "gap_type": null, "least_direct_gap_eV": null, "band_gap_with_spin_orbit_eV": 2.41}, "structure": {"cell": {"a": 7.108, "b": 7.745, "c": 14.863, "alpha": 89.04, "beta": 89.86, "gamma": 76.87}, "sites": [["Ba", "2i", 0.2364, 0.053, 0.689], ["V", "2i", 0.0445, 0.8197, 0.9249], ["V", "2i", 0.083, 0.6637, 0.5214], ["V", "2i", 0.0712, 0.6195, 0.7293], ["V", "2i", 0.1568, 0.3772, 0.9275], ["V", "2i", 0.3426, 0.625, 0.0725], ["V", "2i", 0.4306, 0.3813, 0.269], ["V", "2i", 0.4117, 0.3397, 0.4762], ["V", "2i", 0.4553, 0.1803, 0.0753], ["O", "1a", 0, 0, 0], ["O", "1d", 0.5, 0, 0], ["O", "2i", 0.0249, 0.9098, 0.8264], ["O", "2i", 0.0319, 0.8154, 0.4455], ["O", "2i", 0.0639, 0.7698, 0.6242], ["O", "2i", 0.0959, 0.6111, 0.0335], ["O", "2i", 0.1071, 0.5716, 0.8587], ["O", "2i", 0.1423, 0.4236, 0.4667], ["O", "2i", 0.1325, 0.4251, 0.6878], ["O", "2i", 0.1727, 0.3335, 0.2611], ["O", "2i", 0.1913, 0.2344, 0.0492], ["O", "2i", 0.1931, 0.2236, 0.8555], ["O", "2i", 0.303, 0.7777, 0.1427], ["O", "2i", 0.3086, 0.765, 0.9514], ["O", "2i", 0.321, 0.6861, 0.7428], ["O", "2i", 0.3526, 0.5862, 0.523], ["O", "2i", 0.3907, 0.5706, 0.3123], ["O", "2i", 0.3927, 0.4274, 0.1408], ["O", "2i", 0.4026, 0.3872, 0.9652], ["O", "2i", 0.4324, 0.191, 0.5536], ["O", "2i", 0.4489, 0.2289, 0.3752], ["O", "2i", 0.4837, 0.0892, 0.1734]], "relaxed_in": "r²SCAN", "starting_structure": "a calculated one from the Materials Project"}, "ground_state": {"method": "r²SCAN", "program": "dft", "energy_above_hull_meV_per_atom": 7, "band_gap_eV": 1.39, "magnetic_order": "none"}, "notes_on_the_results": {"notes": ["Spin–orbit coupling doesn't change the gap in r²SCAN on this structure, and so is taken not to change HSE06's."]}, "run_times": {"this_property": ["HSE06 single point with band energies (60 atoms, 12 k-points, bands at 6 k-points): 98 s on 32 vCPUs (AMD EPYC).", "r²SCAN+SOC single point with band energies (60 atoms, 18 k-points, with a search for the band edges over many further k-points): 2.1 min on 16 vCPUs (AMD EPYC).", "Together these used 85 vCPU-minutes.", "Of these, the runs added for a study of the band edges with spin–orbit coupling (methods run: r²SCAN+SOC) used 33 vCPU-minutes.", "A calculation may also rest on runs that weren't added for it."]}}